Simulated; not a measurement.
{"formula": "TeO3", "space_group": "R-3c", "property": "point defect", "of": {"defect": "Te vacancy"}, "method": {"name": "HSE06 supercell at one k-point, with the atoms held where r²SCAN left them after a search in PBEsol, and corrected for its size", "program": "VASP 6.6.1, with our DFT code for the band gap and the permittivities, and pydefect 0.10.1 for the correction", "known_error": "This sort of defect wasn't checked systematically, but donors' levels deeper than 0.1 eV were 0.3 eV from measured ones on average, and anion vacancies' 0.5 eV."}, "notes": ["Charges from +4 to −6 were calculated, in a supercell of 64 atoms whose images lie 9.9 Å apart. There, at one mean-value k-point, away from Γ, VASP relaxed 88 defect structures with PBEsol, and then, with r²SCAN, the best at each charge that the defect held. A relaxation stops, often at its first step in the second functional, once it is predicted to gain under 4 meV more in the first or 8 meV in the second, and that gain is counted. One that runs out of steps may have up to 50 meV left. The size correction (after Kumagai and Oba) uses a static permittivity of 11.6 to 14.7 by axis.", "Each charge's spin was chosen at a k-point that splits degenerate levels, and in PBEsol unless another came close there, so a higher one may be the true one. Only the nearest neighbours are listed, so longer bonds may be left out.", "The remaining notes are on the crystal's structure and ground state.", "The gap in r²SCAN is typically 20 to 30% too narrow, by our tests."], "caution": "Some of these results are doubtful; see the notes after them.", "structure": {"cell": {"a": 4.945, "c": 13.079}, "sites": [["Te", "6b", 0, 0, 0], ["O", "18e", 0.3644, 0, 0.25]], "relaxed_in": "r²SCAN", "starting_structure": "a measured one from the Crystallography Open Database"}, "values": {"host_band_gap_eV": 2.93, "stable_charges": [4, 3, 2, 1, 0], "further_charges_may_be_stable": true, "transition_levels": [{"charges": "+4/+3", "above_valence_band_eV": null, "below_conduction_band_eV": null}, {"charges": "+3/+2", "above_valence_band_eV": null, "below_conduction_band_eV": null}, {"charges": "+2/+1", "above_valence_band_eV": null, "below_conduction_band_eV": null}, {"charges": "+1/0", "above_valence_band_eV": null, "below_conduction_band_eV": null}]}, "ground_state": {"method": "r²SCAN", "program": "our DFT code", "energy_above_hull_meV_per_atom": 0, "magnetic_order": "none"}, "notes_on_the_results": {"notes": ["VASP then ran HSE06 on nine of the defect's structures and on the perfect cell, with the atoms held. Those are the states that were stable in r²SCAN or might become so, and the hybrid hasn't tested any other charge. The valence-band top is the perfect cell's highest level, moved by r²SCAN's step from its k-point to the true top, and the gap of 2.9 eV is HSE06's by our DFT code. These values leave out spin–orbit coupling, which hardly changes the ground state's gap.", "A hybrid can put a charge's structures and spins in another order than r²SCAN does, and tends to favour bonds between anions. So any other one that r²SCAN had relaxed was to be repeated too, if by r²SCAN's differences of energy it would come within 0.2 eV of being stable in HSE06, within 0.5 eV at a charge that HSE06 hadn't yet run, or within 0.8 eV where it has more such bonds than r²SCAN's choice. That added two runs, at a charge of −1 and −2. For the charge of −1, a state with one more such bond and one unpaired electron lies 0.21 eV below the first one that HSE06 ran, and takes its place. r²SCAN had put it about as low as its own choice.", "As the Fermi level rises through the gap, the defect's charge goes from +4 to +3, then +2, then +1, then 0. (+1/0) isn't settled: at a charge of 0, a further electron may well be held like the one before it, but this method can't show by how much. It isn't known whether the defect can turn negative.", "At a charge of +1, with one unpaired electron and 81% of the atoms' spin on one Te and four O, one O atom nearby moves 1.7 Å, and then has 2 O at 1.35 to 1.51 Å, while one other O atom moves 1.7 Å, and 6 atoms have between them formed 4 O–O bonds of 1.35 to 1.52 Å. At a charge of +2, one O atom nearby moves 1.7 Å, and then has 2 O at 1.34 to 1.51 Å, while one other O atom moves 1.7 Å, and 6 atoms have between them formed 4 O–O bonds of 1.34 to 1.51 Å. At a charge of +3, with one unpaired electron and 65% of the atoms' spin on three O, one O atom nearby moves 1.7 Å, and then has 2 O at 1.35 to 1.47 Å, while one other O atom moves 1.6 Å, and 6 atoms have between them formed 4 O–O bonds of 1.35 to 1.47 Å. At a charge of +4, with two unpaired electrons and 92% of the atoms' spin on six O, one O atom nearby moves 1.7 Å, and then has 2 O at 1.32 to 1.41 Å, while one other O atom moves 1.6 Å, and 6 atoms have between them formed 4 O–O bonds of 1.32 to 1.41 Å.", "At a charge of −2, HSE06 leaves a force of 2.2 eV/Å, net of any in the perfect cell, on an atom of a localised state that misses being stable by 0.30 eV, so that state might gain up to some tenths of an eV by relaxing.", "At a charge of −4 or above, the vacancy's holes can bond the anions around it in many ways. So further starting structures brought those anions together, or moved one towards the empty site. The most promising new structures, if any, were also relaxed in r²SCAN, and count where it finds them clearly lower. A still lower one isn't ruled out. Not every starting structure settled in the search for a distortion that traps an electron at a charge of +2, so a lower state at a charge of +1 may have been missed.", "The charge +3 is stable by only 0.11 eV, which is within this method's error, so it may not be stable at all. HSE06 often makes so wide a gap too narrow, by a few tenths of an eV or, in the widest, by over 2 eV, so levels may lie further from one edge or both than is given, and one just inside the true gap may be missed.", "At one or more charges, the potentials at the distant atoms, on which the correction for the supercell's size is aligned, disagree among themselves. So that correction is unusually uncertain there, and the values that it's likeliest to spoil aren't given."]}, "run_times": {"this_property": ["Our DFT code, r²SCAN single point (8 atoms, 100 k-points): 5 s on 4 vCPUs (AMD EPYC).", "Our DFT code, HSE06 single point with band energies (8 atoms, 100 k-points, bands at 2 k-points): 22 s on 16 vCPUs (AMD EPYC).", "Our DFT code, r²SCAN single point with band energies (8 atoms, 6×6×6 k-mesh, bands at 4 k-points): 5 s on 4 vCPUs (AMD EPYC).", "Our DFT code, r²SCAN DFPT Γ-point phonons, permittivity and Born charges with their ground state (8 atoms, 196 k-points, further k-points of its own for the field's response): 22 s on 16 vCPUs (AMD EPYC).", "pydefect, finite-size charge corrections, 108 runs: 2 to 4 s each on 4 vCPUs, summing to 4.1 min.", "Its runs, timed or not, include those on the perfect crystal, and the semilocal search for the defect's structures."]}}